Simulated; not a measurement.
{"reaction": "Si(NEtMe)(OMe)3 → Si(NEtMe)(OMe)2 + OMe", "what": "Loss of OMe from (ethylmethylamino)trimethoxysilane as a radical, in the gas", "ligands": {"NEtMe": "ethylmethylamido", "OMe": "methoxo"}, "about": "Each species is calculated as one uncharged molecule in vacuum, in its lowest form found, whatever its form in a real solid, liquid or vapour. Molecules are chosen to fill series, and some have never been made.", "series": ["Loss of OMe from M(NEtMe)(OMe)3 as a radical, in the gas", "Loss of X from Si(NEtMe)X3 as a radical, in the gas", "Loss of OMe from Si(OMe)3Z as a radical, in the gas"], "method": {"program": "The DFT code, in Gaussian basis sets, with all electrons and scalar relativity (X2C).", "structures": "Shapes, conformers and spins were searched with the learned potential OrbMol-v2. The lowest few of each spin were then relaxed in PBE0-D3(BJ), which also gave the harmonic vibrations. That used x2c-TZVPPall on C and H, and the energies' basis on other atoms.", "energies": "Single points on those structures, each with a search for lower electronic states, in x2c-TZVPPall (quadruple zeta from K on) with added diffuse functions, and with no counterpoise correction. Open shells are unrestricted, and so is a singlet where that lowers it. Each species has the spin that is lowest in ωB97M-V, which is the main method. ωB97M(2) is a double hybrid.", "CCSD(T)": "On restricted Hartree–Fock orbitals, in x2c-TZVPPall, plus MP2's change on going to x2c-QZVPPall with added diffuse functions. Hf to Hg instead have cc-pwCVTZ-PP and cc-pwCVQZ-PP, with core potentials. The valence is correlated, with any shells just under it, and the rest is frozen. It isn't extrapolated to a complete basis.", "thermal_terms": "An ideal gas at 1 bar, of rigid rotors with PBE0-D3(BJ)'s unscaled harmonic vibrations. The entropy of modes under about 100 cm⁻¹ is damped by Grimme's formula. Only one conformer counts, so entropies and free energies of floppy molecules are rough. All the methods share these terms, and the spin–orbit shift.", "charges_and_bond_orders": "Intrinsic charges and spin populations come from the DFT code's own form of intrinsic atomic orbitals, and bond orders are Wiberg–Mayer indices in similar orbitals.", "spin_orbit_coupling": "Only degenerate radicals' first-order lowering is counted, from their PBE0 orbitals, or for a free atom from the DFT code's built-in PBE atom."}, "check_against_measurements": "This reaction counts as unchecked, as the check had too few cases like it. On 36 measured main-group bond enthalpies (nearly all to H, halogens or alkyls, and none of them to Ga or In), ωB97M-V is off by a mean of 10 kJ/mol (3.1%), and passes the marks that were set beforehand.", "check_of_the_search": "Of 139 random reactions that were searched again, with 2.5 times the effort and other random starts, 0 of 263 species and 2 of 32 saddles came out over 4 kJ/mol lower. The largest fall in a barrier was 41 kJ/mol (13%). The reaction enthalpies moved by a mean of 0.1 kJ/mol (0.04%). That leaves out 1 whose repeat hadn't ended.", "products_less_reactants": {"enthalpy_at_298_K_kJ_per_mol": {"ωB97M-V": 514.1, "PBE0-D3(BJ)": 480.4, "r²SCAN-D4": 473.5, "ωB97M(2)": 513.2, "CCSD(T)": 517.9}, "agreement": "The 5 values agree on its sign. They span 44 kJ/mol, or 9% of ωB97M-V's.", "its_parts_kJ_per_mol": {"ωB97M-V electronic energy": 532.1, "spin–orbit shift": -0.8, "PBE0-D3(BJ) zero-point energy": -20.3, "heating to 298 K": 3.1}, "PBE0-D3(BJ)_entropy_at_298_K_J_per_mol_K": 182, "ωB97M-V_Gibbs_energy_at_1_bar_kJ_per_mol": {"298 K": 460, "500 K": 422, "700 K": 384}, "D3(BJ)_dispersion's_part_of_PBE0's_value_kJ_per_mol": 12.1}, "the_broken_bond_in_PBE0-D3(BJ)": {"ligand": "OMe", "distances_Å": {"Si–O": 1.637}, "bond_order": 0.75, "relaxed_force_constant_N_per_m": 466, "ligand's_intrinsic_charge_e": -0.46, "ligand's_Bader_charge_e": -0.83, "electronic_energy_to_part_the_unrelaxed_fragments_kJ_per_mol": 510, "their_relaxation_afterwards_kJ_per_mol": {"the rest": -7, "the ligand": -6}}, "ceilings_on_the_rate": {"method": "A rough ceiling, as no path was searched: the equilibrium constant, times the rate at which the two products would rejoin if every collision of hard spheres 5 Å across did so, and at most kT/h. A barrier to rejoining, a change of spin or the need to line up makes the real rate lower, perhaps by powers of ten. It's the forward rate alone, in the high-pressure limit, so a small molecule at a reactor's pressure can be far slower, and a surface far faster. The rates aren't checked against measurements, and an error of 10 kJ/mol changes one 8-fold at 300 °C. The methods share their entropies, whose error can be tenfold too, and isn't in the spread.", "200 °C": {"log10_of_the_rate_per_s": {"ωB97M-V": -37.2, "PBE0-D3(BJ)": -33.5, "r²SCAN-D4": -32.7, "ωB97M(2)": -37.1, "CCSD(T)": -37.6}, "spread_across_methods_in_powers_of_ten": 4.9, "in_ωB97M-V": {"set_by": "the products' parting", "ΔH_kJ_per_mol": 514, "log10_of_the_prefactor_of_exp(−ΔH/RT)_per_s": 19.5}}, "300 °C": {"log10_of_the_rate_per_s": {"ωB97M-V": -27.3, "PBE0-D3(BJ)": -24.2, "r²SCAN-D4": -23.6, "ωB97M(2)": -27.2, "CCSD(T)": -27.7}, "spread_across_methods_in_powers_of_ten": 4.1, "in_ωB97M-V": {"set_by": "the products' parting", "ΔH_kJ_per_mol": 513, "log10_of_the_prefactor_of_exp(−ΔH/RT)_per_s": 19.4}}, "400 °C": {"log10_of_the_rate_per_s": {"ωB97M-V": -20.4, "PBE0-D3(BJ)": -17.7, "r²SCAN-D4": -17.2, "ωB97M(2)": -20.3, "CCSD(T)": -20.7}, "spread_across_methods_in_powers_of_ten": 3.5, "in_ωB97M-V": {"set_by": "the products' parting", "ΔH_kJ_per_mol": 512, "log10_of_the_prefactor_of_exp(−ΔH/RT)_per_s": 19.4}}}, "species": [{"species": "Si(NEtMe)(OMe)3", "name": "(ethylmethylamino)trimethoxysilane", "formula": "C6H17NO3Si", "spin": "singlet", "starts_relaxed": {"by the learned potential": 40, "by DFT, until clearly higher": 3}, "in_PBE0-D3(BJ)": {"bonds_to_the_centre": [{"ligand": "NEtMe", "count": 1, "distances_Å": {"Si–N": 1.699}, "bond_order": 0.84, "relaxed_force_constant_N_per_m": 458, "ligand's_intrinsic_charge_e": -0.35}, {"ligand": "OMe", "count": 3, "distances_Å": {"Si–O": 1.637}, "bond_order": 0.75, "relaxed_force_constant_N_per_m": 466, "ligand's_intrinsic_charge_e": -0.46}], "angles_degrees": {"N–Si–O": [107, 109, 117], "O–Si–O": [105, 106, 114]}, "centre's_charge_e": {"intrinsic": 1.74, "Bader": 3.24}, "dipole_moment_D": 0.83, "highest_filled_level_eV": -6.37, "orbital_gap_eV": 6.19, "zero_point_energy_kJ_per_mol": 631.4, "entropy_at_298_K_J_per_mol_K": 537, "strongest_harmonic_infrared_bands_[cm⁻¹,km/mol]": [[1054, 143], [1144, 315], [1153, 257], [1217, 294], [3120, 125]], "atoms_Å": "Si 0.000 0.000 0.000; C -3.011 1.912 -0.624; C -1.517 2.191 -0.691; N -0.717 1.059 -1.118; C -0.817 0.743 -2.523; H -3.410 1.612 -1.594; H -3.218 1.113 0.091; H -3.554 2.804 -0.305; H -1.160 2.509 0.290; H -1.328 3.027 -1.378; H -0.506 1.599 -3.136; H -1.836 0.474 -2.828; H -0.172 -0.100 -2.770; C 2.331 -0.203 -1.296; O 1.198 -0.831 -0.743; H 2.962 -0.970 -1.748; H 2.054 0.522 -2.069; H 2.910 0.319 -0.529; C -1.631 -2.120 -0.107; O -0.971 -1.140 0.656; H -0.917 -2.764 -0.629; H -2.228 -2.736 0.567; H -2.301 -1.667 -0.845; C 0.825 0.408 2.522; O 0.511 0.916 1.245; H 1.040 1.251 3.179; H -0.007 -0.165 2.936; H 1.708 -0.238 2.485"}}, {"species": "Si(NEtMe)(OMe)2", "name": "(ethylmethylamido)dimethoxosilicon", "formula": "C5H14NO2Si", "spin": "doublet", "⟨S²⟩_in_ωB97M-V": 0.752, "starts_relaxed": {"by the learned potential": 32, "by DFT, until clearly higher": 3}, "in_PBE0-D3(BJ)": {"bonds_to_the_centre": [{"ligand": "NEtMe", "count": 1, "distances_Å": {"Si–N": 1.714}, "bond_order": 0.93, "relaxed_force_constant_N_per_m": 410, "ligand's_intrinsic_charge_e": -0.31}, {"ligand": "OMe", "count": 2, "distances_Å": {"Si–O": 1.651}, "bond_order": 0.8, "relaxed_force_constant_N_per_m": 420, "ligand's_intrinsic_charge_e": -0.45}], "angles_degrees": {"N–Si–O": [104, 110], "O–Si–O": [112]}, "centre's_charge_e": {"intrinsic": 1.23, "Bader": 2.4}, "centre's_intrinsic_spin_population": 0.72, "dipole_moment_D": 1.21, "highest_filled_level_eV": -5.25, "orbital_gap_eV": 3.65, "zero_point_energy_kJ_per_mol": 515.7, "entropy_at_298_K_J_per_mol_K": 486, "strongest_harmonic_infrared_bands_[cm⁻¹,km/mol]": [[1043, 133], [1106, 219], [1140, 222], [2999, 161], [3023, 122]], "atoms_Å": "Si 0.000 0.000 0.000; C -0.701 0.196 3.781; C 0.350 -0.181 2.749; N 0.295 0.647 1.560; C 0.852 1.971 1.712; H -1.701 0.083 3.359; H -0.622 -0.448 4.659; H -0.586 1.228 4.117; H 0.202 -1.222 2.456; H 1.351 -0.114 3.196; H 1.890 1.936 2.068; H 0.842 2.498 0.757; H 0.275 2.569 2.426; C -1.445 -2.164 -0.721; O -1.053 -1.242 0.272; H -1.948 -1.665 -1.555; H -0.589 -2.719 -1.115; H -2.141 -2.871 -0.268; C -1.843 1.843 -0.675; O -0.638 1.163 -0.973; H -2.095 2.476 -1.527; H -1.734 2.472 0.213; H -2.665 1.141 -0.502"}}, {"species": "OMe", "name": "methoxyl radical", "formula": "CH3O", "smiles": "C[O]", "spin": "doublet", "⟨S²⟩_in_ωB97M-V": 0.754}], "run_times": ["search over shapes, conformers and spins, with the learned potential OrbMol-v2, 3 runs (5 to 28 atoms): 16 to 134 s each on 4 vCPUs (AMD EPYC).", "PBE0-D3(BJ) relaxations and vibrations, in the DFT code (28 atoms): 166 s on 16 vCPUs (AMD EPYC).", "single points in four functionals, with PBE0's charges and bond orders, in the DFT code (28 atoms): 159 s on 16 vCPUs (AMD EPYC).", "PBE0-D3(BJ) relaxations and vibrations, in the DFT code (23 atoms): 266 s on 8 vCPUs (AMD EPYC).", "single points in four functionals, with PBE0's charges and bond orders, in the DFT code (23 atoms): 106 s on 8 vCPUs (AMD EPYC).", "PBE0-D3(BJ) relaxations and vibrations, in the DFT code (5 atoms): 26 s on 4 vCPUs (AMD EPYC).", "single points in four functionals, with PBE0's charges and bond orders, in the DFT code (5 atoms): 17 s on 4 vCPUs (AMD EPYC).", "CCSD(T) in a triple-zeta basis, and MP2 in a quadruple-zeta one, in the DFT code, 2 runs (23 to 28 atoms): 47 s each on one H200.", "CCSD(T) in a triple-zeta basis, and MP2 in a quadruple-zeta one, in the DFT code (5 atoms): 16 s on 4 vCPUs (AMD EPYC).", "PBE0-D3(BJ) single points of the two unrelaxed fragments, in the DFT code (23 atoms): 10 s on 8 vCPUs (AMD EPYC)."]}